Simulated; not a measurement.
{"formula": "CsRbZn2As2", "space_group": "P-3m1", "property": "Bader charges", "method": {"name": "r²SCAN+rVV10, with Bader's analysis of the density", "program": "our DFT code", "known_error": "In our tests on over 100 crystals, our DFT code's and VASP's mean charges of an element differed by 0.01 e in the median, and by about 0.3 e at most, in perchlorates, where our DFT code's match a calculation with all the electrons."}, "notes": ["A Bader charge is not an oxidation state: in a salt it's usually smaller, and in an alloy it also counts how the atoms share the space.", "Our own script averages the atoms' charges, and gives any maximum of the density on a bond between two like atoms of a non-metal or metalloid to those atoms."], "caution": "The crystal's structure or ground state is in some doubt; see the notes after the results.", "values": {"mean_charges_e": {"Cs": 0.72, "Rb": 0.74, "Zn": 0.37, "As": -1.1}, "mean_basin_volumes_Å3": {"Cs": 37.0, "Rb": 28.5, "Zn": 19.6, "As": 34.5}}, "structure": {"cell": {"a": 4.22, "c": 11.251}, "sites": [["Cs", "1a", 0, 0, 0], ["Rb", "1b", 0, 0, 0.5], ["Zn", "2d", "1/3", "2/3", 0.26], ["As", "2d", "1/3", "2/3", 0.7407]], "relaxed_in": "r²SCAN+rVV10", "starting_structure": "a calculated one from the Alexandria database"}, "ground_state": {"method": "r²SCAN+rVV10", "program": "our DFT code", "energy_above_hull_meV_per_atom": 2, "magnetic_order": "none"}, "notes_on_the_results": {"notes": ["The remaining notes are on the crystal's structure and ground state.", "At its size, the gap in r²SCAN+rVV10 is typically 20 to 40% too narrow, by our tests, and can be under half the real one."]}, "run_times": {"this_property": ["Our DFT code, r²SCAN+rVV10 single point with Bader charges (6 atoms, 243 k-points): 30 s on 4 vCPUs (Intel Xeon)."]}}